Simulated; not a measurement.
{"formula": "CaAu2Al2", "space_group": "I4/mmm", "property": "plasma frequency and Fermi velocity", "method": {"name": "r²SCAN", "program": "The DFT code and BoltzTraP2 26.3.1", "known_error": "In our tests on 28 metals, its plasma frequencies missed the measured ones by 13% in the median and were mostly too high, most of all in the magnets Fe and FeSn, at 1.7 and 2.6 times the measured."}, "notes": ["BoltzTraP2 interpolated the bands from 187 irreducible k-points. The sums over the Fermi surface are at 300 K, without spin–orbit coupling. The plasma frequency is Drude's, unscreened. All electrons are taken to have one mean free path λ, which isn't calculated. Correlations that make electrons heavier are left out."], "values": {"plasma_frequency_eV": 6.12, "rms_fermi_velocity_1e5_m_per_s": 7.86, "resistivity_times_mean_free_path_1e-16_ohm_m2": 10.9, "lowest_plasma_frequency_eV": 5.2, "highest_plasma_frequency_eV": 6.53, "resistivity_times_mean_free_path_along_best_axis_1e-16_ohm_m2": 9.58, "resistivity_times_mean_free_path_along_worst_axis_1e-16_ohm_m2": 15.3}, "structure": {"cell": {"a": 4.209, "c": 11.431}, "sites": [["Ca", "2a", 0, 0, 0], ["Au", "4e", 0, 0, 0.3787], ["Al", "4d", 0, 0.5, 0.25]], "relaxed_in": "r²SCAN", "starting_structure": "a calculated one from the Open Quantum Materials Database"}, "ground_state": {"method": "r²SCAN", "program": "dft", "energy_above_hull_meV_per_atom": 0, "magnetic_order": "none"}, "notes_on_the_results": {"notes": ["The plasma frequency is 6.53 eV in the ab plane and 5.20 along c, with a root mean square of 6.12. On their own k-mesh, these sums have 0.47 states per eV and atom at the Fermi level.", "The resistivity times λ is 9.58 × 10⁻¹⁶ Ω m² in the ab plane and 15.3 along c, with a harmonic mean of 10.9."]}, "run_times": {"this_property": ["r²SCAN single point with band energies, 3 runs (5 atoms, 512 k-points): from 12 s (bands at 87 k-points) to 27 s (bands at 320 k-points) on 4 vCPUs (Intel Xeon), summing to 56 s.", "BoltzTraP2, band interpolation and Boltzmann transport, 2 runs (5 atoms, 5 bands): 18 s (87 irreducible k-points) and 21 s (187 irreducible k-points) on 4 vCPUs (AMD EPYC).", "Together these used 6.3 vCPU-minutes."]}}